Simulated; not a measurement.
{"conductor": "CoSi2 (fluorite)", "boundary": "Σ13 (431)[-111] symmetric tilt boundary", "disorientation_deg": 27.8, "series": ["The resistance of grain boundaries in CoSi2 (fluorite): symmetric tilt about [-111]", "The resistance of the Σ13 (431)[-111] symmetric tilt boundary in cubic conductors"], "method": "Landauer transmission at zero bias between two semi-infinite perfect crystals, from plane-wave PAW DFT in our DFT code, in r²SCAN, PBEsol and LAK (the meta-GGA of Lebeda, Aschebrock and Kümmel), all on one structure. The junction's potential comes from a slab of 279 atoms, with about 15 Å or more of each crystal, k-points that span 57 Å or more, Fermi–Dirac occupations at 300 K and no search for lower electronic states. Each crystal's potential comes from a bulk run of its own. The plane waves fade out smoothly around 510 eV in r²SCAN, 390 eV in PBEsol and 570 eV in LAK. The conductance per area, G, is averaged over the electrons' energies at 300 K, with the atoms at rest, and is summed over 264 inequivalent k-points in r²SCAN, which the program refined. With G₁ and G₂ the perfect crystals' ballistic conductances, the specific resistance is 1/G − (1/G₁ + 1/G₂)/2, a formula that takes the arriving electrons' directions to be randomised. 1 fΩ m² is 10⁻¹⁵ Ω m². In r²SCAN, PBEsol and LAK we left out the program's second self-consistent run, at 300 K and on refined k-points.", "structure_found_by": "The clean boundary is flat, ordered and at 0 K. 1,445 trials on interatomic potentials, ranked by the learned potential PET-MAD, proposed its forms, at the crystal's own composition. r²SCAN relaxed the best in a periodic bicrystal, whose boundaries are about 12 Å apart, and this is the lowest that ended soundly, or the simplest that ties with it. It was then set between two perfect crystals at r²SCAN's lattice, which were held at the offset of that bicrystal's grains, and r²SCAN relaxed the 18 Å between them again, in a slab with about 7 Å or more of each.", "tests": "On 15 ordered grain boundaries in 11 conductors, 25 Å of each crystal in the slab changed the resistance by at most 0.5%. Relaxing a region about 10 Å thicker around each of those boundaries changed its resistance by at most 2%. As a second code, SIESTA with TBtrans repeated 200 of our smaller ordered boundaries in PBEsol, on the same structures and by the same formula. Of those, 95 had a guest, and 183 were drawn at random. It gave no result on 2 more. Our DFT code's whole resistance differed from SIESTA's by a median 1.3%, and by at most 20%.", "lab_check": "We found no usable measurement of the resistance of a boundary or fault in such a compound. On elemental metals' clean boundaries this method missed its lab check, as in earlier studies, since real polycrystals resisted up to several times as much.", "results": {"r²SCAN": {"specific_resistance_fOhm_m2": 2.07, "conductance_per_fOhm_m2": 0.3016, "perfect_crystal's_ballistic_conductance_per_fOhm_m2": 0.804, "percent_of_channels_reflected": 62.5, "program's_estimate_of_the_k_sum's_error_in_the_conductance_percent": 0.6}, "PBEsol": {"specific_resistance_fOhm_m2": 1.98, "conductance_per_fOhm_m2": 0.3114, "perfect_crystal's_ballistic_conductance_per_fOhm_m2": 0.81, "percent_of_channels_reflected": 61.6, "program's_estimate_of_the_k_sum's_error_in_the_conductance_percent": 0.7}, "LAK": {"specific_resistance_fOhm_m2": 2.17, "conductance_per_fOhm_m2": 0.292, "perfect_crystal's_ballistic_conductance_per_fOhm_m2": 0.797, "percent_of_channels_reflected": 63.4, "program's_estimate_of_the_k_sum's_error_in_the_conductance_percent": 0.6}}, "range_across_methods_as_percent_of_their_mean": 9.3, "resistivity_that_one_such_boundary_across_a_line_every_10_nm_would_add_uOhm_cm": {"r²SCAN": 20.7, "PBEsol": 19.8, "LAK": 21.7}, "copper_calculated_likewise": {"boundary": "Σ5 (210)[001] symmetric tilt boundary", "specific_resistance_fOhm_m2": {"r²SCAN": 0.142, "PBEsol": 0.14, "LAK": 0.146}, "this_boundary's_over_that": {"r²SCAN": 15, "PBEsol": 14, "LAK": 15}}, "the_boundary": {"about": "In r²SCAN, for the clean boundary in the periodic bicrystal. A bond joins unlike atoms within 2.88 Å. An atom is disturbed if its neighbours lie, as a root mean square, over a tenth of the shortest bond from their places in either grain.", "lattice_constants_A": [5.316, 5.316, 5.316], "energy_J_m2": 1.261, "excess_volume_A3_per_A2": 0.18, "repeat's_area_A2": 72.0, "the_boundary's_plane_is": "no mirror or glide plane", "disturbed_atoms_per_nm2": 50.0, "net_bonds_missing_per_nm2": 4.2, "shortest_distances_A": {"bicrystal": {"Co–Co": 2.36, "Co–Si": 2.12, "Si–Si": 2.34}, "bulk": {"Co–Co": 3.76, "Co–Si": 2.3, "Si–Si": 2.66}}}, "its_electrons": {"method": "r²SCAN", "percent_reflected_at_0.15_eV_below_the_Fermi_level_at_it_and_0.15_eV_above": [62, 63, 64], "least_and_most_Bader_charge_e": {"between_the_crystals": {"Si": [0.25, 0.8], "Co": [-1.24, -0.64]}, "in_the_lower_crystal": {"Si": 0.58, "Co": -1.16}}}, "structure": {"repeat_in_the_plane_A": [[9.2068, 0.0, 0.0], [3.0689, 7.8243, 0.0]], "lower_crystal": {"fills_the_heights_below_A": 2.853, "vectors_A": [[3.0689, 7.8243, 0.0], [-9.2068, 0.0, 0.0], [-3.0689, 2.1065, 0.5212]], "atoms_A": [["Co", 8.086, 4.142, -0.014], ["Si", 8.853, 4.744, 2.071], ["Si", 10.387, 5.947, 6.241]]}, "atoms_between_A": [["Si", 4.246, 1.132, 3.109], ["Si", 8.853, 1.13, 3.117], ["Co", 1.945, 1.132, 3.119], ["Si", 10.391, 3.238, 3.637], ["Si", 5.78, 3.241, 3.638], ["Co", 8.086, 3.239, 3.623], ["Si", 7.311, 5.343, 4.147], ["Si", 2.718, 5.341, 4.163], ["Co", 5.012, 5.343, 4.171], ["Si", 4.253, 7.453, 4.691], ["Si", 8.849, 7.457, 4.678], ["Co", 11.151, 7.445, 4.672], ["Si", 7.306, 1.727, 5.17], ["Si", 2.707, 1.722, 5.211], ["Co", 5.004, 1.738, 5.196], ["Si", 4.254, 3.845, 5.754], ["Si", 8.86, 3.859, 5.691], ["Co", 1.954, 3.836, 5.734], ["Si", 10.381, 5.946, 6.242], ["Co", 8.072, 5.952, 6.227], ["Si", 5.766, 5.931, 6.263], ["Si", 8.854, 0.213, 6.751], ["Si", 4.253, 0.232, 6.761], ["Co", 1.949, 0.219, 6.806], ["Co", 8.1, 2.345, 7.221], ["Si", 5.779, 2.332, 7.27], ["Si", 1.21, 2.343, 7.301], ["Si", 7.302, 4.437, 7.76], ["Si", 2.703, 4.437, 7.828], ["Co", 5.004, 4.431, 7.879], ["Si", 8.823, 6.509, 8.31], ["Co", 11.133, 6.54, 8.338], ["Si", 4.247, 6.558, 8.382], ["Si", 7.351, 0.85, 8.766], ["Si", 2.73, 0.812, 8.86], ["Co", 5.032, 0.818, 8.872], ["Si", 8.892, 2.97, 9.236], ["Co", 1.986, 2.947, 9.457], ["Si", 4.252, 2.94, 9.464], ["Si", 10.336, 5.035, 9.892], ["Co", 8.008, 4.951, 9.889], ["Si", 5.714, 4.988, 9.957], ["Si", 11.84, 7.218, 10.37], ["Si", 7.306, 7.19, 10.388], ["Co", 5.033, 7.137, 10.574], ["Si", 1.159, 1.367, 10.731], ["Co", 8.145, 1.594, 10.783], ["Si", 5.884, 1.528, 10.778], ["Si", 3.973, 5.488, 11.681], ["Si", 7.144, 3.829, 11.706], ["Si", 2.408, 3.499, 11.753], ["Si", 8.67, 5.85, 11.816], ["Co", 4.823, 3.414, 11.842], ["Co", 10.976, 5.744, 11.972], ["Co", 6.998, 1.805, 12.831], ["Si", 9.335, 1.619, 12.839], ["Si", 4.806, 1.393, 12.851], ["Si", 6.316, 7.23, 12.893], ["Co", 3.985, 7.221, 13.129], ["Si", 10.911, 7.527, 13.317], ["Co", 7.375, 5.271, 13.625], ["Si", 5.096, 5.102, 13.739], ["Si", 9.645, 5.239, 13.886], ["Co", 1.277, 3.162, 14.004], ["Si", 3.525, 3.058, 14.159], ["Si", 8.078, 3.201, 14.301], ["Si", 1.792, 0.93, 14.691], ["Co", 4.038, 0.861, 14.762], ["Si", 6.383, 0.982, 14.872], ["Si", 3.409, 6.67, 15.281], ["Si", 8.009, 6.682, 15.342], ["Co", 10.309, 6.739, 15.379], ["Co", 4.224, 4.55, 15.733], ["Si", 6.527, 4.624, 15.785], ["Si", 1.926, 4.585, 15.812], ["Si", 9.602, 2.507, 16.255], ["Si", 4.921, 2.441, 16.335], ["Co", 7.272, 2.52, 16.315], ["Co", 1.095, 0.387, 16.801], ["Si", 3.389, 0.349, 16.883], ["Si", 8.025, 0.416, 16.895], ["Si", 4.935, 6.084, 17.351], ["Co", 7.244, 6.074, 17.397], ["Si", 9.544, 6.083, 17.424], ["Si", 3.436, 3.977, 17.861], ["Co", 10.334, 3.967, 17.865], ["Si", 8.03, 3.983, 17.918], ["Si", 1.883, 1.865, 18.401], ["Si", 6.491, 1.888, 18.416], ["Co", 4.188, 1.868, 18.408], ["Si", 8.018, 7.589, 18.949], ["Si", 3.421, 7.6, 18.923], ["Co", 10.319, 7.602, 18.954], ["Si", 11.086, 5.482, 19.447], ["Si", 6.478, 5.482, 19.473], ["Co", 4.174, 5.483, 19.437], ["Si", 4.956, 3.382, 19.971], ["Si", 9.568, 3.38, 19.973], ["Co", 7.26, 3.38, 19.985], ["Si", 8.031, 1.277, 20.505], ["Si", 3.422, 1.274, 20.501], ["Co", 1.126, 1.272, 20.493], ["Si", 4.948, 6.985, 21.009], ["Si", 9.554, 6.991, 21.033], ["Co", 7.25, 6.992, 21.029]], "upper_crystal": {"fills_the_heights_above_A": 21.281, "vectors_A": [[-3.0689, -7.8243, 0.0], [9.2068, 0.0, 0.0], [3.0689, -2.1065, 0.5212]], "atoms_A": [["Co", 4.19, 3.683, 12.16], ["Si", 3.423, 3.081, 14.245], ["Si", 1.888, 1.877, 18.414]]}}, "run_times": ["r²SCAN relaxation between two leads, in our DFT code (183 atoms): 170 s on 32 vCPUs (AMD EPYC).", "r²SCAN transmission in our DFT code (279 atoms): 239 s on one H100.", "PBEsol transmission in our DFT code (279 atoms): 180 s on one H100.", "LAK transmission in our DFT code (279 atoms): 276 s on one H100."]}